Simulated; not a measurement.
{"material": "amorphous Si₆₃B₂₁K₁₆ oxide", "nominal_atomic_percent": {"B": 7.91, "K": 6.03, "O": 62.34, "Si": 23.73}, "how_its_cells_were_made": "The learned potential PET-MAD-S 1.6 cooled 6 melts of about 101 atoms (starting temperature 4300 to 4500 K) at 120 K/ps, with its pressure corrected to DFT's, to 45% of their starting temperature, and then to 300 K in a few ps. VASP, in r²SCAN+rVV10 without spin, then relaxed each glass's atoms and volume at 0 K. Springs kept the hot anions from pairing. So fast a quench leaves more disorder than a real glass has, and the composition may really crystallise or unmix.", "caution": "Some of these results are doubtful; see the notes after them.", "cell": "Number 6 of 6. One cell's values scatter about the glass's.", "atoms_in_the_cell": {"B": 8, "K": 6, "O": 63, "Si": 24}, "structure": {"method": "A learned potential's quench, last relaxed in r²SCAN+rVV10 by our DFT code.", "cubic_cell_side_angstrom": 11.352, "positions_angstrom": {"B": [[4.8, 11.09, 3.48], [6.2, 0.21, 8.91], [5.7, 0.06, 1.23], [6.29, 2.36, 5.43], [8.24, 6.53, 4.59], [6.84, 7.15, 2.77], [5.88, 6.66, 5.78], [3.86, 9.6, 0.54]], "K": [[10.53, 6.0, 1.16], [3.61, 2.59, 7.77], [8.42, 0.68, 3.18], [4.19, 3.39, 3.29], [5.2, 8.73, 8.25], [1.74, 7.04, 8.62]], "O": [[1.92, 9.19, 6.41], [5.54, 6.09, 7.08], [0.33, 11.26, 6.87], [5.83, 11.26, 2.61], [5.11, 3.22, 11.24], [2.84, 0.29, 6.16], [7.67, 3.16, 11.01], [10.34, 2.06, 7.51], [6.42, 1.14, 0.76], [9.61, 3.73, 9.37], [7.2, 4.49, 8.67], [7.85, 9.15, 7.23], [10.62, 1.47, 5.0], [7.12, 10.27, 5.09], [3.64, 6.16, 2.54], [1.79, 10.43, 4.12], [9.08, 10.71, 0.1], [0.52, 6.33, 6.18], [4.71, 10.02, 4.31], [10.31, 1.39, 1.21], [9.57, 6.69, 4.88], [7.95, 6.48, 3.22], [6.63, 0.13, 7.5], [6.53, 8.38, 3.31], [5.11, 2.75, 5.65], [5.0, 10.57, 0.48], [7.98, 8.38, 10.85], [6.33, 1.55, 9.45], [3.49, 9.42, 10.46], [11.3, 3.01, 2.99], [1.57, 1.36, 1.56], [2.74, 10.26, 1.27], [0.71, 3.0, 9.34], [4.76, 11.23, 8.91], [2.7, 3.86, 10.66], [0.42, 10.93, 0.05], [7.44, 1.96, 5.11], [2.42, 5.31, 4.64], [0.66, 5.62, 10.36], [9.12, 11.26, 6.43], [8.81, 7.17, 8.65], [9.5, 9.63, 9.12], [6.12, 6.63, 1.74], [2.77, 0.63, 10.66], [4.3, 5.82, 0.11], [1.78, 1.85, 4.39], [0.39, 3.54, 0.53], [7.31, 6.42, 5.53], [2.28, 10.61, 8.54], [8.4, 5.67, 10.73], [4.19, 8.34, 1.13], [2.27, 4.74, 7.29], [4.65, 4.76, 9.13], [0.44, 3.85, 5.45], [4.98, 6.15, 4.73], [0.24, 8.35, 4.54], [10.37, 8.33, 6.88], [10.21, 1.18, 9.93], [2.87, 7.91, 4.35], [7.0, 10.56, 9.7], [5.64, 8.13, 5.82], [3.85, 0.71, 3.61], [6.34, 6.77, 9.49]], "Si": [[1.49, 5.01, 5.98], [1.82, 10.69, 7.03], [8.32, 9.89, 10.26], [0.35, 2.58, 4.5], [0.25, 2.33, 1.56], [6.03, 9.13, 4.65], [5.94, 5.51, 8.49], [3.42, 10.84, 9.68], [9.18, 8.57, 7.92], [10.57, 2.48, 9.04], [4.54, 6.82, 1.35], [6.35, 2.21, 10.9], [7.64, 10.65, 6.59], [10.81, 7.39, 5.62], [8.21, 4.23, 9.93], [4.19, 4.43, 10.65], [2.56, 0.45, 4.56], [1.9, 0.08, 0.58], [7.88, 7.02, 9.98], [1.11, 4.13, 10.48], [1.74, 8.94, 4.79], [10.36, 0.35, 11.29], [3.5, 6.42, 4.15], [10.41, 0.84, 6.48]]}}, "density": {"method": "The volume that VASP's r²SCAN+rVV10 gave after the learned potential's quench.", "known_error": "It was 4% from the measured density (root mean square) in 45 oxide glasses and dense films.", "g_per_cm3": 2.27}, "thermal_conductivity": {"method": "Calculated by the harmonic theory of Allen and Feldman, in r²SCAN+rVV10 without spin, by our plane-wave PAW DFT code. That relaxed the cell's atoms again at its volume, to 0.003 eV/Å, and found its force constants by perturbation theory, at 500 eV and Γ. They were interpolated to 4×4×4 wavevectors, with the long-ranged forces of the Born charges. A mode's diffusivity sums its couplings to the others by the heat flux, and we gave that sum's delta function a Gaussian's standard deviation of 1.5 meV, which is four spacings of the lower half of the modes. The modes have Bose–Einstein statistics, and the structure is frozen at every temperature. Anharmonicity, the long free paths of sound waves, any electrons' heat and a film's interfaces are left out.", "known_error": "It usually reads low, and it failed its check on films. For about 55 bulk oxide glasses at room temperature, it gave a median 0.8 of the measured value, and 0.65 to 1.1 for eight in ten. About a quarter of those were measured as diffusivities, which we multiplied by our own heat capacities. For 19 oxide and nitride films the median was 0.8 too, but that range was 0.5 to 1.6, and it predicted the changes between one laboratory's films no better than assuming none. In–Zn and In–Ga–Zn oxides read 0.45 to 0.75, and no oxide of Hf or Zr could be checked. Other temperatures are nearly unchecked, and the cold values can be much lower still, as Si₃N₄'s was at 100 K.", "at_300_k_w_per_m_k": 0.8, "along_x_y_and_z_at_300_k_w_per_m_k": [0.885, 0.821, 0.695], "by_temperature_w_per_m_k": {"100 K": 0.416, "150 K": 0.565, "200 K": 0.668, "250 K": 0.743, "300 K": 0.8, "400 K": 0.88, "500 K": 0.93, "600 K": 0.963}}, "dielectric_response": {"method": "Perturbation theory in r²SCAN+rVV10 by our DFT code, on a shifted 2×2×2 mesh, with the ions' part from the harmonic modes at Γ. One soft mode can dominate that part in a cell.", "known_error": "These weren't themselves checked against measurements. In 356 oxide cells both constants were a median 2% above those of a method in VASP, whose static constant erred by about 25% against measured oxides. That one was 1.6 to 1.8 times too high for five of nine films with much La or Zr, and only 0.4 to 0.6 of the four highest measured constants, those of Nb₂O₅, SrTa₂O₆, LaLuO₃ and a bismuth borate.", "electronic_dielectric_constant": 2.2, "static_dielectric_constant": 5.21, "mean_born_charges_e": {"B": 2.23, "K": 1.19, "O": -1.6, "Si": 3.16}}, "notes_on_the_results": {"caution": ["In this cell, as last relaxed in r²SCAN+rVV10 by our DFT code, boron has only two neighbours within 2 Å at 1 of 8 sites. The learned potential's fast quench often leaves such atoms, which a real glass needn't have. In r²SCAN+rVV10, cells with them typically have a harmonic mode at 1,800 to 2,100 cm⁻¹, which cells without them lack."]}, "run_times": ["r²SCAN+rVV10 relaxation, perturbation theory with a field and Allen–Feldman sums in our DFT code (101 atoms): 486 s on 16 vCPUs (AMD EPYC)."]}